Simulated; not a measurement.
{"formula": "CaMg(TeO3)2", "space_group": "C2/c", "property": "orbital make-up of the electronic states", "method": {"name": "r²SCAN, with Löwdin's projections of the states", "program": "our DFT code", "known_error": "In our tests on 61 crystals, our DFT code and VASP agreed within 0.05 eV on a centre and 1 point on a share nine times in ten, but another choice of orbitals often changes a share by 10 to 60% of itself, and typically moves a centre by 0.1 eV, or by 0.3 for an early metal's d and 0.7 for a metal's p."}, "notes": ["Our DFT code projects the states on free atoms' orbitals, made orthogonal by Löwdin's method, and our own script averages over energy, so counts and shares are approximate.", "A shell's centre is the mean energy of the middle 80% of its filled states, over all its element's atoms, and its marks are the means around their 10% and 90% points. Its count includes its share of the bonds, so a formally empty shell has one too.", "What a shell has below the lowest energy that is counted, as in the 2s bands of N, O and F, is left out, so its count can be short.", "Energies are from the valence-band top, and states are counted down to −12 eV, or −17 for Te 5s. A shell may have gaps between its marks, so its centre is a mean and needn't be a level. Weight in a distant band can pull a mark far out, and the centre too.", "The shares of the highest filled and the lowest empty state are means over any states that are degenerate with them. Those within 0.3 eV can differ, since a flatter band nearby can outweigh that state.", "The rest of the states lies in shells that aren't named, such as most elements' outer s, or in no orbital, as between the atoms. Most metals' empty p shells aren't projected on, so their neighbours' counts and shares take in part of that weight.", "The empty d shell of Ca is projected on for the shares, and not for the counts.", "The d shell of Ca is wide enough to take in part of the neighbours' states, so its weight in the filled states can be too high.", "These states are calculated without spin–orbit coupling, which would split Te 5p.", "The remaining notes are on the crystal's structure and ground state.", "The gap in r²SCAN is typically 20 to 30% too narrow, by our tests."], "structure": {"cell": {"a": 10.195, "b": 10.323, "c": 7.005, "beta": 116.17}, "sites": [["Ca", "4e", 0, 0.0597, 0.25], ["Mg", "4e", 0, 0.7418, 0.25], ["Te", "8f", 0.1951, 0.3622, 0.2709], ["O", "8f", 0.099, 0.1207, 0.6469], ["O", "8f", 0.1288, 0.367, 0.9789], ["O", "8f", 0.1912, 0.1829, 0.301]], "relaxed_in": "r²SCAN", "starting_structure": "a calculated one from the Alexandria database"}, "values": {"filled_shells": {"Te 5s": {"electrons_per_atom": 1.3, "centre_eV": -7.86, "lower_mark_eV": -9.6, "upper_mark_eV": -0.7}, "Te 5p": {"electrons_per_atom": 1.9, "centre_eV": -4.06, "lower_mark_eV": -5.2, "upper_mark_eV": -1.2}, "O 2p": {"electrons_per_atom": 5.1, "centre_eV": -2.43, "lower_mark_eV": -5.1, "upper_mark_eV": -0.7}}, "shares_within_0.3_eV_of_the_valence_band_top_percent": {"O 2p": 77, "Te 5s": 11, "Te 5p": 9, "the rest": 3}, "shares_within_0.3_eV_of_the_conduction_band_bottom_percent": {"Te 5p": 52, "O 2p": 28, "Ca 3d": 2, "Te 5s": 1, "the rest": 17}, "shares_of_the_highest_filled_state_percent": {"O 2p": 77, "Te 5s": 12, "Te 5p": 9, "the rest": 2}, "shares_of_the_lowest_empty_state_percent": {"Te 5p": 54, "O 2p": 25, "Ca 3d": 4, "Te 5s": 2, "the rest": 16}}, "ground_state": {"method": "r²SCAN", "program": "our DFT code", "energy_above_hull_meV_per_atom": 95, "magnetic_order": "none"}, "run_times": {"this_property": ["Our DFT code, r²SCAN single point with density of states, 2 runs (20 atoms, 4×4×4 k-mesh, 576-point k-mesh for the density of states): 37 to 52 s each on 16 vCPUs (AMD EPYC).", "Of these, the runs added for the analysis of the shells (methods run: r²SCAN) used 14 vCPU-minutes.", "Of these, the runs added for the analysis of the band edges (methods run: r²SCAN) used 9.9 vCPU-minutes.", "A calculation may also rest on runs that weren't added for it."]}}